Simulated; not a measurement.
{"formula": "Sr2YScS4", "space_group": "P2/m", "property": "optical response and colour of a metal", "method": {"name": "r²SCAN", "program": "dft", "known_error": "In our tests on 21 metals, its reflectance near 633 nm missed the measured one by 4 percentage points in the median, but by 19 to 28 in copper, TiN and AuAl₂, and in an earlier test by 38 in VN."}, "notes": ["The spectrum is that of independent particles, without local fields or spin–orbit coupling. The free electrons' damping isn't calculated, but taken as 0.1 eV. The transitions between bands are smeared by 0.1 eV, and their lifetimes, which would smooth peaks and dips, are left out.", "A reflectance is a flat surface's at normal incidence, and the colour is that of its mirror reflection in daylight. They and ε are means over polarisations. The film is free-standing and has that mean ε, and the sunlight is AM1.5G. The sphere is far smaller than the wavelength, and a value for a range is a mean over photon energy. The dip is the lowest clear local minimum from 390 to 750 nm, and its place is only rough.", "The lowest plasmon is taken as the first energy at which ε₁ rises through zero with an ε₂ under 2, or under 5 if that zero is sharp. The strongest peak of energy loss can lie far higher."], "structure": {"cell": {"a": 6.871, "b": 3.975, "c": 7.073, "beta": 108.91}, "sites": [["Sr", "1a", 0, 0, 0], ["Sr", "1e", 0.5, 0.5, 0], ["Y", "1f", 0, 0.5, 0.5], ["Sc", "1g", 0.5, 0, 0.5], ["S", "2m", 0.249, 0, 0.7253], ["S", "2n", 0.2665, 0.5, 0.2792]], "relaxed_in": "r²SCAN", "starting_structure": "a calculated one from the Alexandria database"}, "values": {"unscreened_plasma_energy_of_free_electrons_eV": 4.08, "least_unscreened_plasma_energy_over_polarisations_eV": 3.51, "polarisation_of_plasmon_and_onset": "in the direction in which the crystal conducts best", "lowest_plasmon_eV": 2.12, "interband_onset_eV": null, "width_of_clear_window_above_plasmon_eV": 1.6, "reflectance_percent": {"450 nm": 6, "550 nm": 9, "633 nm": 32, "650 nm": 36}, "permittivity_at_633_nm": {"ε1": -0.78, "ε2": 1.9}, "dip_in_reflectance": {"wavelength_nm": 490, "reflectance_percent": 4}, "interband_ε2": {"0.5 eV": 3.1, "0.75 eV": 2.4, "1 eV": 7.7, "1.25 eV": 4.3, "1.5 eV": 2.8, "2 eV": 1.6, "3 eV": 0.46, "5 eV": 4.4}, "plasmonic_quality_−ε1/ε2_at_633_nm": 0.42, "colour_CIELAB": {"L*": 43, "a*": 31, "b*": 26, "C*": 40}, "sunlight_absorbed_by_an_opaque_piece_percent": 54, "daylight_through_a_10_nm_film_percent": 87, "width_of_hyperbolic_range_eV": 0.0, "absorption_of_a_small_sphere_in_water_um2_per_um3": {"400 to 700 nm": 16, "700 to 1350 nm": 31}, "mean_interband_ε2_from_800_to_2500_nm": 4.1}, "ground_state": {"method": "r²SCAN", "program": "dft", "energy_above_hull_meV_per_atom": 67, "magnetic_order": "none"}, "notes_on_the_results": {"notes": ["The free electrons' plasma energy is 4.08 eV (4.4 along a, 4.3 along b and 3.5 perpendicular to the ab plane). The plasmon is given for light polarised in the direction in which the crystal conducts best. With the transitions between bands, the lowest plasmon lies at 2.12 eV, where that polarisation's ε₁ rises through zero and ε₂, with the free electrons' part, is 1.1.", "Up to 8 eV, the mean ε₂ of the transitions between bands has a local peak of 7.7 at 1.0 eV. For light polarised in the direction in which the crystal conducts best, the ε₂ of the transitions between bands is already over 1 at 0.3 eV, the lowest energy that is looked at, so no onset is given. But it falls under 1 higher up. Counting only energies below 5 eV, it stays there longest from 2.08 eV, and that stretch ends at 3.72 eV. It stays under 1 from the plasmon up to 3.72 eV, which is a clear window of 1.60 eV.", "At 633 nm, depending on the polarisation, the reflectance runs from 28 to 34%, a contrast of 7 points by the unrounded values.", "Between 0.5 and 5 eV, a small sphere of it in water absorbs with its most prominent peak at 1.62 eV, where its cross-section for each volume is 73 μm² per μm³ and ε is −3.1 + 1.7i for the polarisation that absorbs most. The sphere's plasmon needs ε₁ near −3.5 and a small ε₂.", "From 7.77 eV to 8 eV, the highest that is looked at, ε₁ is negative for one polarisation and positive for another, and that is the widest of several such stretches. But to count as hyperbolic it has to be larger in size than ε₂ in both, and no such range is 0.05 eV wide. Within that stretch it comes nearest at 7.99 eV, where ε is −0.47 + 5.4i at 3° from a and 0.86 + 6.1i nearly perpendicular to the ab plane."]}, "run_times": {"this_property": ["r²SCAN single point with independent-particle optics (8 atoms, 336 k-points, 168-point k-mesh for the optics, 106 bands, k·p interpolation between the k-points): 91 s on 4 vCPUs (AMD EPYC)."]}}